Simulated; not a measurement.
{"title": "On GaF₃(01-12) at its fivefold site, one Ga atom takes 3 NH₂ in exchange for the surface's halide", "sort": "ligand exchange", "process": "A model of a step in thermal atomic layer etching. Materials and reagents are varied systematically, so this pair needn't be a known or workable etch.", "surface": "GaF₃(01-12) at its fivefold site. The reacting atom is one of the top Ga atoms, chosen for its low coordination. It starts with 5 F as neighbours, of which no F is terminal.", "notation": "Each energy is that of its equation's right side less the left, so it's negative where energy is released. What isn't in square brackets is a gas.", "series": [{"series": "On fluorides and fluorinated surfaces, a metal atom takes 3 NH₂ in exchange for the surface's halide", "what_changes": "the surface", "here": "GaF₃(01-12) at its fivefold site"}, {"series": "On GaF₃(01-12) at its fivefold site, one Ga atom takes 3 of an anionic ligand in exchange for the surface's halide", "what_changes": "the ligand", "here": "NH₂"}, {"series": "On GaF₃(01-12) at its fivefold site, one Ga atom takes one NH₂ after another", "what_changes": "their number", "here": 3}, {"series": "On fluorides and fluorinated surfaces, a metal atom takes as many NH₂ as its valence", "what_changes": "the surface", "here": "GaF₃(01-12) at its fivefold site"}], "method": {"slab": "The slab was cut from the crystal, at r²SCAN+rVV10's lattice, as a stoichiometric and nonpolar one whose ending the learned potential PET-MAD chose. Both its sides were relaxed in r²SCAN+rVV10 before its lowest atoms were held. For this record DFT relaxed all but the 56 held atoms of the slab's 192 (Ga₄₈F₁₄₄), in a periodic cell of 14.21 by 14.21 Å at 86° (2.01 nm²) that is 30 Å high.", "dft": "Plane-wave PAW DFT in our DFT code, with a cutoff of 570 eV (around which the plane waves fade out), the Γ point alone, Gaussian smearing of 0.02 eV and a dipole correction. Each gas is one molecule in a box, at the same cutoff. Structures were converged on r²SCAN+rVV10's own forces, to 0.03 eV/Å unless a doubt says otherwise, by our optimiser, in which a learned potential only chooses the next point. Each energy is then a single point with a search for lower electronic states, magnetic ones included. The values in HSE06-D3(BJ), rev-vdW-DF2, RPBE and ωB97M-V are such single points on r²SCAN+rVV10's structures, and not those methods' own minima or saddles. RPBE has no dispersion term, so can put a state that dispersion binds, as it does a large adsorbed molecule, far too high.", "search": "Each changed surface was searched with the potential PET-MAD-S 1.6, learned from r²SCAN without spin, with D3(BJ) added, in 432 to 624 relaxations from random starts, short hot dynamics, ligands placed anew and hops of anions. Only forms in which every ligand is whole and bonded to the reacting atom, and no other metal atom has moved by over 1.6 Å, were counted. Those counts include a deeper search, from new starts and with more moves of anions, for the surface with 2 NH₂ on its Ga atom and 2 F fewer, the surface with 3 NH₂ on its Ga atom and 3 F fewer and the surface without its Ga atom and 3 F. The vacancy was also searched without the limit on moves. More starts were then made from these states' forms and their relatives' (with other ligands, or more or fewer, on this slab or a like one), and most were first relaxed and ranked with a second learned potential. Such a start led DFT to the given form of [the surface without its Ga atom and 3 F, with its other metal atoms free to change sites]. This record's counts and times leave out that ranking, and the starts that weren't kept. Molecules' shapes and spins were searched with the learned potential OrbMol-v2. DFT relaxed the lowest one or few of each, and its own lowest is given. A lower form may exist.", "crystal": "The bulk crystal is GaF₃ in the space group R-3c, relaxed in r²SCAN+rVV10, with a 5×5×5 mesh of k-points."}, "known_errors": ["This sort missed our check against the temperatures at which chlorosilanes and TiCl₄ begin to etch fluoride powders, which tests only an order. Over 17 cases, the energy of an atom's whole removal from one flat face in r²SCAN+rVV10 put 28 of 38 like pairs (74%) in the measured order, where the mark was 75% and chance gives 50%. Those cases rest on seven slabs, and no other ligand or sort of surface was tested.", "A search with twice the effort and another seed led DFT to a form of one of the changed surfaces over 0.1 eV lower in 11 of 46 repeated cases (by up to 1.33 eV). Those repeats were made without any deeper search. On halides, slabs with 1.5 to 2.1 times the atoms changed 12 cases' energies by 0.076 eV on average (2.1% of their mean size), and by at most 0.22. VASP, on the same structures and where it found the same total moments, changed 26 cases' energies by 0.035 eV on average (1.3% of their mean size), and by at most 0.18. A finer k-mesh changed 24 cases' energies by 0.007 eV on average (0.2% of their mean size), and by at most 0.08.", "With two or more ligands on the atom, one search alone can miss a far lower form. ", "Molecules and crystals passed our check of the changes between like cases, against measured or tabulated enthalpies, which include the vibrations that these energies lack. r²SCAN+rVV10's mean errors, with their shares of the enthalpies' mean size, were 0.17 eV (5%) for 19 sublimations of halides, 0.10 eV (9%) for 13 gaseous dimers and adducts, 0.31 eV (33%) for 9 gas reactions that each exchange two to four F for Cl (half of it from InF₃ alone) and 0.33 eV (35%) for 4 reactions that form gaseous acetylacetonates. In the first two groups its values mostly lie above the enthalpies. On r²SCAN+rVV10's structures the four shares were 4, 8, 50 and 52% in HSE06-D3(BJ); 11, 10, 39 and 46% in rev-vdW-DF2; 43, 42, 41 and 53% in RPBE; 4, 5, 35 and 24% in ωB97M-V.", "Energies are electronic ones, extrapolated to no smearing, with no zero-point, thermal or entropy terms and no spin–orbit coupling. They hold for this slab and coverage, and the slab's size wasn't varied for this case.", "These are differences between minima. No barrier was calculated, nor any decomposition of the ligands, and each gas is the one written molecule, though some would condense or form larger ones."], "values": [{"quantity": "energy to take up the last ligand from its acid", "definition": "[the surface with 2 NH₂ on its Ga atom and 2 F fewer] + NH₃ → [the surface with 3 NH₂ on its Ga atom and 3 F fewer] + HF", "eV": {"r²SCAN+rVV10": 0.25, "HSE06-D3(BJ)": 0.16, "rev-vdW-DF2": 0.14, "RPBE": 0.53, "ωB97M-V": 0.17}, "agreement": "The 4 methods with dispersion agree on the sign, and span 0.11 eV, or 44% of r²SCAN+rVV10's value. RPBE, without dispersion, has the same sign as r²SCAN+rVV10."}, {"quantity": "energy for the atom to leave with its ligands", "definition": "[the surface with 3 NH₂ on its Ga atom and 3 F fewer] → [the surface without its Ga atom and 3 F] + Ga(NH₂)₃", "eV": {"r²SCAN+rVV10": 6.13, "HSE06-D3(BJ)": 5.71, "rev-vdW-DF2": 5.35, "RPBE": 3.22, "ωB97M-V": 5.97}, "agreement": "The 4 methods with dispersion agree on the sign, and span 0.78 eV, or 13% of r²SCAN+rVV10's value. RPBE, without dispersion, has the same sign as r²SCAN+rVV10."}, {"quantity": "energy for the atom to leave as its plain halide", "definition": "[the starting surface] → [the surface without its Ga atom and 3 F] + GaF₃", "eV": {"r²SCAN+rVV10": 4.76, "HSE06-D3(BJ)": 4.23, "rev-vdW-DF2": 3.73, "RPBE": 2.28, "ωB97M-V": 4.55}, "agreement": "The 4 methods with dispersion agree on the sign, and span 1.03 eV, or 22% of r²SCAN+rVV10's value. RPBE, without dispersion, has the same sign as r²SCAN+rVV10."}, {"quantity": "energy of the whole removal from this site", "definition": "[the starting surface] + 3 NH₃ → [the surface without its Ga atom and 3 F] + Ga(NH₂)₃ + 3 HF", "eV": {"r²SCAN+rVV10": 6.2, "HSE06-D3(BJ)": 5.48, "rev-vdW-DF2": 5.08, "RPBE": 3.78, "ωB97M-V": 5.85}, "agreement": "The 4 methods with dispersion agree on the sign, and span 1.12 eV, or 18% of r²SCAN+rVV10's value. RPBE, without dispersion, has the same sign as r²SCAN+rVV10."}, {"quantity": "energy of the vacancy's healing", "definition": "[the surface without its Ga atom and 3 F] → [the surface without its Ga atom and 3 F, with its other metal atoms free to change sites]", "eV": {"r²SCAN+rVV10": -1.06, "HSE06-D3(BJ)": -1.05, "rev-vdW-DF2": -1.06, "RPBE": -1.36, "ωB97M-V": -1.1}, "agreement": "The 4 methods with dispersion agree on the sign, and span 0.05 eV, or 5% of r²SCAN+rVV10's value. RPBE, without dispersion, has the same sign as r²SCAN+rVV10."}, {"quantity": "energy of the whole removal from the bulk crystal", "definition": "[one Ga atom's share of the bulk crystal] + 3 NH₃ → Ga(NH₂)₃ + 3 HF", "eV": {"r²SCAN+rVV10": 4.37, "HSE06-D3(BJ)": 3.78, "rev-vdW-DF2": 3.56, "RPBE": 2.64, "ωB97M-V": 4.06}, "agreement": "The 4 methods with dispersion agree on the sign, and span 0.81 eV, or 19% of r²SCAN+rVV10's value. RPBE, without dispersion, has the same sign as r²SCAN+rVV10."}], "notes": ["In the search for the surface with 2 NH₂ on its Ga atom and 2 F fewer, the learned potential met a form 0.33 eV below its own lowest, in which a ligand broke up or bonded to another atom than a metal's, and which DFT didn't calculate. That form was passed over, so the state may be metastable.", "With 2 NH₂, 1 of the surface's own F has gone to a new site, and that state's energy includes this, on which the methods can differ much.", "With 3 NH₂, 1 NH₂ lies under the surface, and no way there was calculated. So that state's energy isn't that of binding on top.", "The energies of leaving and removal are to the vacancy at the atom's own site. Adding the energy of healing gives them once its neighbours have moved."], "states": {"about": "All of these are r²SCAN+rVV10's, unless a key names another method. An atom's number is its place in the cell, and a bonded neighbour is any atom within about 1.3 times the sum of the covalent radii. A slab's gap and edges are those of the whole thin slab at its k-points, surface states and underside included, so they aren't the material's own. Where a molecule has no bound empty level, its LUMO is a state of its box. The dipole is the whole cell's, and is positive where its positive end is on top. Numbers differ from state to state. Positions are those of the reacting atom, its ligands and their bonded neighbours, or of the atoms around a vacancy, with the vacuum along +z.", "each": [{"state": "the starting surface", "formula": "Ga₄₈F₁₄₄", "bonded_neighbours_Å": {"Ga44": "F173 1.83, F96 1.84, F172 1.84, F171 1.85, F175 1.85"}, "bonds_that_tie_it_to_the_surface_Å": {"Ga44": [1.83, 1.84, 1.84, 1.85, 1.85]}, "bader_charges_e": {"Ga44": 2.23}, "gap_eV": {"r²SCAN+rVV10": 4.49, "HSE06-D3(BJ)": 6.03}, "band_edges_from_the_vacuum_eV": {"r²SCAN+rVV10": {"highest_filled": -10.25, "lowest_empty": -5.76}, "HSE06-D3(BJ)": {"highest_filled": -11.43, "lowest_empty": -5.4}}, "dipole_e_Å": 0.0, "positions_Å": "Ga44 1.17 7.77 14.68; F96 -0.48 7.32 15.37; F171 2.97 8.10 14.45; F172 1.01 9.45 15.44; F173 0.60 8.18 12.99; F175 1.55 5.98 14.48"}, {"state": "the surface with 2 NH₂ on its Ga atom and 2 F fewer", "formula": "Ga₄₈N₂H₄F₁₄₂", "other_starts_relaxed_by_dft_lie_higher_by_eV": [0.05, 0.06, 0.06], "bonded_neighbours_Å": {"Ga44": "F171 1.86, F170 1.92, F173 1.93, N194 1.91, N191 2.01"}, "bonds_that_tie_it_to_the_surface_Å": {"Ga44": [1.86, 1.92, 1.93]}, "ligands'_bonds_to_metal_atoms_Å": ["NH₂: N191–Ga44 2.01, N191–Ga46 1.94", "NH₂: N194–Ga15 2.00, N194–Ga44 1.91"], "rise_from_its_starting_place_Å": 0.21, "bader_charges_e": {"Ga44": 2.01, "N191": -1.29, "N194": -1.31, "sum over the ligands": -0.83}, "gap_eV": {"r²SCAN+rVV10": 4.29, "HSE06-D3(BJ)": 5.81}, "dipole_e_Å": 0.62}, {"state": "the surface with 3 NH₂ on its Ga atom and 3 F fewer", "formula": "Ga₄₈N₃H₆F₁₄₁", "other_starts_relaxed_by_dft_lie_higher_by_eV": [0.03, 0.24, 0.36, 0.36, 0.4], "bonded_neighbours_Å": {"Ga44": "N196 1.91, N193 1.93, N190 1.99, F170 1.93, F171 2.02"}, "bonds_that_tie_it_to_the_surface_Å": {"Ga44": [1.93, 2.02]}, "ligands'_bonds_to_metal_atoms_Å": ["NH₂: N190–Ga44 1.99, N190–Ga45 1.95", "NH₂: N193–Ga44 1.93, N193–Ga48 2.01", "NH₂: N196–Ga40 1.96, N196–Ga44 1.91"], "rise_from_its_starting_place_Å": 0.18, "bader_charges_e": {"Ga44": 1.91, "N190": -1.29, "N193": -1.3, "N196": -1.31, "sum over the ligands": -1.3}, "gap_eV": {"r²SCAN+rVV10": 4.45, "HSE06-D3(BJ)": 5.87}, "band_edges_from_the_vacuum_eV": {"r²SCAN+rVV10": {"highest_filled": -9.53, "lowest_empty": -5.08}, "HSE06-D3(BJ)": {"highest_filled": -10.58, "lowest_empty": -4.71}}, "dipole_e_Å": 0.8, "positions_Å": "Ga40 0.96 7.57 11.30; Ga44 1.14 7.73 14.86; Ga45 0.59 4.24 14.96; Ga48 1.47 11.22 15.21; F170 2.97 7.90 14.28; F171 -0.75 7.47 15.53; N190 1.30 5.91 15.67; H191 0.79 6.03 16.54; H192 2.28 5.74 15.92; N193 1.29 9.34 15.91; H194 0.53 9.39 16.59; H195 2.15 9.26 16.45; N196 0.42 8.04 13.12; H197 -0.49 7.58 13.18; H198 0.18 9.03 13.12"}, {"state": "NH₃", "formula": "NH₃", "bonded_neighbours_Å": {"H1": "N2 1.01"}, "bader_charges_e": {"H1": 0.35, "N2": -1.05}}, {"state": "HF", "formula": "HF", "bonded_neighbours_Å": {"H1": "F2 0.92"}, "bader_charges_e": {"H1": 0.72, "F2": -0.72}}, {"state": "the surface without its Ga atom and 3 F", "formula": "Ga₄₇F₁₄₁", "other_starts_relaxed_by_dft_lie_higher_by_eV": [0.08, 0.1, 0.12, 0.19], "bonded_neighbours_Å": {"F170": "Ga40 1.77", "F172": "Ga44 1.72", "F95": "Ga15 1.73", "Ga47": "F180 1.72, F158 1.84, F173 1.89, F166 1.92, F76 1.93", "Ga44": "F172 1.72, F168 1.85, F169 1.89, F98 1.91, F171 1.92", "Ga45": "F179 1.72, F140 1.83, F127 1.86, F148 1.94, F167 1.97", "Ga31": "F174 1.86, F138 1.87, F141 1.90, F139 1.91, F137 1.92, F140 1.94"}, "gap_eV": {"r²SCAN+rVV10": 4.33, "HSE06-D3(BJ)": 5.87}, "dipole_e_Å": 0.64, "positions_Å": "Ga31 8.52 7.81 14.83; Ga44 1.09 4.17 14.93; Ga45 5.00 7.67 15.12; Ga47 1.45 11.27 14.92; F95 12.64 7.85 16.36; F170 0.66 8.26 12.97; F172 1.39 5.84 15.25"}, {"state": "Ga(NH₂)₃", "formula": "GaN₃H₆", "bonded_neighbours_Å": {"Ga1": "N8 1.82, N2 1.82, N5 1.82"}, "bader_charges_e": {"Ga1": 1.68, "N2": -1.3, "N5": -1.3, "N8": -1.3}, "homo_lumo_gap_eV": {"r²SCAN+rVV10": 5.03, "HSE06-D3(BJ)": 5.59}, "positions_Å": "Ga1 8.09 8.36 8.44; N2 8.45 7.18 7.11; H3 9.07 7.44 6.37; H4 8.58 6.21 7.33; N5 7.44 7.76 10.03; H6 6.92 8.40 10.62; H7 7.03 6.85 10.08; N8 8.26 10.14 8.15; H9 8.30 10.77 8.94; H10 8.88 10.47 7.42"}, {"state": "GaF₃", "formula": "GaF₃", "bonded_neighbours_Å": {"Ga1": "F4 1.72, F2 1.72, F3 1.72"}, "bader_charges_e": {"Ga1": 2.07, "F4": -0.69}}, {"state": "the surface without its Ga atom and 3 F, with its other metal atoms free to change sites", "formula": "Ga₄₇F₁₄₁", "other_starts_relaxed_by_dft_lie_higher_by_eV": [0.74, 0.94, 0.95, 1.15, 1.26], "bonded_neighbours_Å": {"F172": "Ga45 1.95, Ga44 1.96", "Ga45": "F95 1.85, F170 1.86, F169 1.90, F172 1.95, F97 1.98, F96 1.99", "F169": "Ga45 1.90, Ga47 1.97", "F170": "Ga45 1.86, Ga40 1.89", "F95": "Ga45 1.85, Ga15 1.92", "Ga15": "F174 1.71, F179 1.89, F99 1.90, F177 1.91, F95 1.92", "Ga31": "F139 1.72, F138 1.84, F137 1.90, F166 1.91, F127 2.01", "Ga16": "F102 1.85, F101 1.87, F100 1.89, F177 1.90, F99 1.91, F98 1.93"}, "gap_eV": {"r²SCAN+rVV10": 4.44, "HSE06-D3(BJ)": 5.98}, "dipole_e_Å": 0.3}]}, "run_times": ["r²SCAN+rVV10 relaxation in our DFT code, with the learned potential PET-MAD choosing the steps, 22 runs (188 to 198 atoms): 59 to 433 s each on 16 vCPUs (AMD EPYC, AMD EPYC 9755, Intel Xeon).", "r²SCAN+rVV10 single point in our DFT code, with a search for lower electronic states, 22 runs (188 to 198 atoms): 98 to 426 s each on 16 vCPUs (AMD EPYC, AMD EPYC 9755, Intel Xeon, Intel Xeon 6975P-C).", "search for low forms with the learned potential PET-MAD and D3(BJ), 9 runs (188 to 198 atoms): 1,884 to 6,310 s each on 16 vCPUs (AMD EPYC, Intel Xeon).", "search for low forms with the learned potential PET-MAD and D3(BJ) (192 atoms): 2,441 s on 32 vCPUs (Intel Xeon).", "rev-vdW-DF2 single point in our DFT code, with a search for lower electronic states, 5 runs (188 to 198 atoms): 71 to 273 s each on 16 vCPUs (AMD EPYC, AMD EPYC 9755, Intel Xeon, Intel Xeon 6975P-C).", "RPBE single point in our DFT code, with a search for lower electronic states, 5 runs (188 to 198 atoms): 50 to 176 s each on 16 vCPUs (AMD EPYC, AMD EPYC 9755, Intel Xeon, Intel Xeon 6975P-C).", "HSE06-D3(BJ) single point in our DFT code, with a search for lower electronic states, 2 runs (188 to 192 atoms): 20 to 21 s each on one H200.", "ωB97M-V single point in our DFT code, with a search for lower electronic states (192 atoms): 58 s on one H200.", "HSE06-D3(BJ) single point in our DFT code, with a search for lower electronic states, 3 runs (188 to 198 atoms): 21 to 24 s each on one H100.", "ωB97M-V single point in our DFT code, with a search for lower electronic states, 4 runs (188 to 198 atoms): 59 to 70 s each on one H100.", "search for a molecule's low forms with the learned potential OrbMol-v2, 4 runs (2 to 10 atoms): 16 to 23 s each on 8 vCPUs (AMD EPYC).", "r²SCAN+rVV10 relaxation of a molecule in our DFT code, with the learned potential OrbMol-v2 choosing the steps, 4 runs (2 to 10 atoms): 12 to 55 s each on 16 vCPUs (AMD EPYC, Intel Xeon).", "r²SCAN+rVV10 single point of a molecule in our DFT code, with a search for lower electronic states, 4 runs (2 to 10 atoms): 29 to 131 s each on 8 vCPUs (AMD EPYC, Intel Xeon).", "rev-vdW-DF2 single point of a molecule in our DFT code, with a search for lower electronic states, 4 runs (2 to 10 atoms): 18 to 83 s each on 8 vCPUs (AMD EPYC, Intel Xeon).", "RPBE single point of a molecule in our DFT code, with a search for lower electronic states, 4 runs (2 to 10 atoms): 9 to 64 s each on 8 vCPUs (AMD EPYC, Intel Xeon).", "HSE06-D3(BJ) single point of a molecule in our DFT code, with a search for lower electronic states, 3 runs (2 to 4 atoms): 19 to 54 s each on 8 vCPUs (AMD EPYC, Intel Xeon).", "ωB97M-V single point of a molecule in our DFT code, with a search for lower electronic states, 3 runs (2 to 4 atoms): 61 to 191 s each on 8 vCPUs (AMD EPYC, Intel Xeon).", "HSE06-D3(BJ) single point of a molecule in our DFT code, with a search for lower electronic states (10 atoms): 41 s on 16 vCPUs (AMD EPYC 9755).", "ωB97M-V single point of a molecule in our DFT code, with a search for lower electronic states (10 atoms): 154 s on 16 vCPUs (AMD EPYC 9755).", "r²SCAN+rVV10 single point of the bulk crystal in our DFT code, with a search for lower electronic states (8 atoms): 5 s on 16 vCPUs (AMD EPYC).", "rev-vdW-DF2 single point of the bulk crystal in our DFT code, with a search for lower electronic states (8 atoms): 5 s on 16 vCPUs (AMD EPYC).", "RPBE single point of the bulk crystal in our DFT code, with a search for lower electronic states (8 atoms): 4 s on 16 vCPUs (AMD EPYC).", "HSE06-D3(BJ) single point of the bulk crystal in our DFT code, with a search for lower electronic states (8 atoms): 56 s on 16 vCPUs (AMD EPYC).", "ωB97M-V single point of the bulk crystal in our DFT code, with a search for lower electronic states (8 atoms): 18 s on one H200."]}